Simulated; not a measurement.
{"formula": "MnNi3", "space_group": "Cmmm", "property": "optical response and colour of a metal", "method": {"name": "r²SCAN", "program": "dft", "known_error": "In our tests on 21 metals, its reflectance near 633 nm missed the measured one by 4 percentage points in the median, but by 19 to 28 in copper, TiN and AuAl₂, and in an earlier test by 38 in VN."}, "notes": ["The spectrum is that of independent particles, without local fields or spin–orbit coupling. The free electrons' damping isn't calculated, but taken as 0.1 eV. The transitions between bands are smeared by 0.1 eV, and their lifetimes, which would smooth peaks and dips, are left out.", "A reflectance is a flat surface's at normal incidence, and the colour is that of its mirror reflection in daylight. They and ε are means over polarisations. The film is free-standing and has that mean ε, and the sunlight is AM1.5G. The sphere is far smaller than the wavelength, and a value for a range is a mean over photon energy.", "These are the figures of the magnetic order that is given, and can change much with that order. The plasma energy and colour can be far off if the moments are false.", "The lowest plasmon is taken as the first energy at which ε₁ rises through zero with an ε₂ under 2, or under 5 if that zero is sharp. The strongest peak of energy loss can lie far higher.", "The remaining notes are on the crystal's structure and ground state.", "r²SCAN can give a metal moments that are too large, or that the real one lacks, and can choose the wrong order."], "structure": {"cell": {"a": 5.053, "b": 6.897, "c": 2.586}, "sites": [["Mn", "2a", 0, 0, 0], ["Ni", "2b", 0.5, 0, 0], ["Ni", "4f", 0.25, 0.25, 0.5]], "relaxed_in": "r²SCAN", "starting_structure": "a calculated one from the Alexandria database"}, "values": {"unscreened_plasma_energy_of_free_electrons_eV": 6.37, "least_unscreened_plasma_energy_over_polarisations_eV": 6.23, "polarisation_of_plasmon_and_onset": "none, as they are those of the mean ε", "lowest_plasmon_eV": 7.38, "interband_onset_eV": null, "reflectance_percent": {"450 nm": 56, "550 nm": 55, "633 nm": 58, "650 nm": 59}, "permittivity_at_633_nm": {"ε1": -4.9, "ε2": 18}, "interband_ε2": {"0.5 eV": 30, "0.75 eV": 29, "1 eV": 30, "1.25 eV": 25, "1.5 eV": 23, "2 eV": 18, "3 eV": 14, "5 eV": 7.8}, "plasmonic_quality_−ε1/ε2_at_633_nm": 0.27, "colour_CIELAB": {"L*": 80, "a*": 1, "b*": 0, "C*": 1}, "sunlight_absorbed_by_an_opaque_piece_percent": 35, "daylight_through_a_10_nm_film_percent": 24, "width_of_hyperbolic_range_eV": 0.0, "absorption_of_a_small_sphere_in_water_um2_per_um3": {"400 to 700 nm": 16, "700 to 1350 nm": 5.0}, "mean_interband_ε2_from_800_to_2500_nm": 27}, "ground_state": {"method": "r²SCAN", "program": "dft", "energy_above_hull_meV_per_atom": 92, "magnetic_order": "ferromagnetic"}, "notes_on_the_results": {"notes": ["The free electrons' plasma energy is 6.37 eV (6.3 along a, 6.2 along b and 6.6 along c). With the transitions between bands, the lowest plasmon lies at 7.38 eV, where the mean ε₁ rises through zero and ε₂, with the free electrons' part, is 2.5. With such a loss a zero counts only if its width is under a fifth of its energy, and this one's width is 1.27 eV. By axis, the lowest plasmons are: none under 8 eV (a zero at 7.41 eV is too damped) along a, 7.29 eV along b and none under 8 eV along c.", "The mean ε₂ of the transitions between bands is already over 1 at 0.3 eV, the lowest energy that is looked at, so no onset is given. A clear window, in which it stays under 1 just above the plasmon, is looked for only where the plasmon lies under 5 eV.", "The absorption of a small sphere of it in water has no strong, clear peak between 0.5 and 5 eV, but rises to 69 μm² per μm³ by 5 eV. The sphere's plasmon needs ε₁ near −3.5 and a small ε₂.", "From 7.30 eV to 7.64 eV, ε₁ is negative for one polarisation and positive for another. But to count as hyperbolic it has to be larger in size than ε₂ in both, and no such range is 0.05 eV wide. Within that stretch it comes nearest at 7.38 eV, where ε is −0.09 + 2.6i along a, 0.55 + 2.6i along b and −0.46 + 2.3i along c.", "The remaining notes are on the crystal's structure and ground state.", "The crystal lies 92 meV per atom above another structure of this formula, a measured one (COD 1523338) in space group Pm-3m."]}, "run_times": {"this_property": ["r²SCAN single point with independent-particle optics (4 atoms, 4,394 k-points, 75 bands, k·p interpolation between the k-points, spin-polarised): 80 s on 16 vCPUs (AMD EPYC)."]}}